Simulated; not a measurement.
{"formula": "Ba2B4Se13", "space_group": "P2_1/c", "property": "point defect", "of": {"defect": "Br on Se's site", "site": ["Se", "4e", 0.4552, 0.2255, 0.9426]}, "method": {"name": "r²SCAN supercell at one k-point, searched from several starting structures in PBEsol, corrected for its size, and set against HSE06's band edges", "program": "VASP 6.6.1, with our DFT code for the band edges and the permittivity, and pydefect 0.10.1 for the correction"}, "notes": ["Charges from +1 to −1 were calculated, in a supercell of 76 atoms whose images lie 11.8 Å apart. There, at one mean-value k-point, away from Γ, VASP relaxed 13 defect structures with PBEsol, and then, with r²SCAN, the best at each charge that the defect held. A relaxation stops, often at its first step in the second functional, once it is predicted to gain under 4 meV more in the first or 8 meV in the second, and that gain is counted. One that runs out of steps may have up to 50 meV left. The size correction (after Kumagai and Oba) uses a static permittivity of 8.4 to 11.1 by axis. Of three sites it is on the one that is lowest at a charge of +1, by 0.36 and 0.46 eV in PBEsol. Its other charges were started only there, and on another site its levels may differ. Of the 13 sites that Se has, only three were calculated.", "Br₂ is taken as no richer than at 1000 K and 1 bar, and all else is at 0 K.", "The remaining notes are on the crystal's structure and ground state.", "The gap in r²SCAN is typically 20 to 30% too narrow, by our tests."], "caution": "Some of these results are doubtful; see the notes after them.", "values": {"host_band_gap_eV": 2.25, "stable_charges": [1, 0, -1], "transition_levels": [{"charges": "+1/0", "above_valence_band_eV": 0.78, "below_conduction_band_eV": 1.47}, {"charges": "0/-1", "above_valence_band_eV": 0.91, "below_conduction_band_eV": 1.34}], "formation_energy_with_fermi_level_at_valence_band_top_eV": {"+1": 0.56, "0": 1.34, "-1": 2.25}, "formation_energy_with_fermi_level_in_mid_gap_eV": 1.12, "growth_for_these_energies": {"favours_the_defect": "most", "chemical_potentials_from_elements_at_0_K_eV": {"Br": -1.23, "Se": 0.0}, "in_equilibrium_with": ["elemental Se", "solid BSe₂ from the Materials Project", "solid BaBr₂ from the Materials Project"]}, "unpaired_electrons": {"+1": 0, "0": 1, "-1": 0}, "capture_of_a_carrier": {"charge_before": 0, "captures": "electron", "zero_phonon_line_eV": 1.34, "relaxation_energy_eV": 0.8, "mean_phonon_energy_meV": 24, "huang_rhys_factor": null, "classical_barrier_to_nonradiative_capture_eV": 0.09, "emission_peak_if_radiative_eV": 0.55, "emission_width_at_300_K_eV": 0.49}}, "structure": {"cell": {"a": 12.89, "b": 11.791, "c": 13.103, "beta": 103.54}, "sites": [["Ba", "4e", 0.1028, 0.1008, 0.2197], ["Ba", "4e", 0.3624, 0.5909, 0.1081], ["B", "4e", 0.0299, 0.726, 0.0876], ["B", "4e", 0.2167, 0.2204, 0.52], ["B", "4e", 0.2368, 0.7314, 0.2948], ["B", "4e", 0.4842, 0.7269, 0.3993], ["Se", "4e", 0.0395, 0.1501, 0.8381], ["Se", "4e", 0.0864, 0.1153, 0.4878], ["Se", "4e", 0.1026, 0.6823, 0.4905], ["Se", "4e", 0.1323, 0.6254, 0.1951], ["Se", "4e", 0.1655, 0.6734, 0.8915], ["Se", "4e", 0.1849, 0.1131, 0.9844], ["Se", "4e", 0.2821, 0.2061, 0.6777], ["Se", "4e", 0.2976, 0.6422, 0.7144], ["Se", "4e", 0.3107, 0.1433, 0.433], ["Se", "4e", 0.3543, 0.621, 0.3706], ["Se", "4e", 0.419, 0.1545, 0.1857], ["Se", "4e", 0.4415, 0.6087, 0.8637], ["Se", "4e", 0.4552, 0.2255, 0.9426]], "relaxed_in": "r²SCAN", "starting_structure": "a measured one from the Crystallography Open Database"}, "ground_state": {"method": "r²SCAN", "program": "our DFT code", "energy_above_hull_meV_per_atom": 0, "magnetic_order": "none"}, "notes_on_the_results": {"notes": ["Aligned by the mean electrostatic potential, HSE06's valence-band top lies 0.35 eV below r²SCAN's, and its conduction-band bottom 0.29 eV above r²SCAN's, whose gap is 1.61 eV with the supercell's settings. Unless it is said below, a deep level stays put while those edges move, so its depth changes by that edge's shift.", "At a charge of +1, it has 1 B at 2.07 Å, where Se had 1 B at 2.04 Å and 1 Se at 2.40 Å (of which 1 Se is now 3.41 Å away), and one Se atom has moved 1.1 Å away from the defect's site. At a charge of 0, with one unpaired electron and 82% of the atoms' spin on two Se, it has 1 B at 2.05 Å, where Se had 1 B at 2.04 Å and 1 Se at 2.40 Å (of which 1 Se is now 3.41 Å away), and lies 0.3 Å off the site, and one Se atom has moved 0.7 Å away from the defect's site. At a charge of −1, it has 1 B at 2.05 Å, where Se had 1 B at 2.04 Å and 1 Se at 2.40 Å (of which 1 Se is now 3.49 Å away), and lies 0.8 Å off the site.", "At a charge of 0 the defect can capture an electron from the conduction-band bottom, which frees 1.34 eV. The atoms then move, by 11.1 amu^½ Å in mass-weighted distance, and give 0.80 eV to phonons, so the emission peaks at 0.55 eV. Of that relaxation, 0.11 eV is the correction for the cell's size, mostly for the ions' polarisation beyond it. The motion and its forces are only those within the cell. By the forces that set off that motion, the phonons' mean energy is 24 meV, and so the Huang–Rhys factor is 33. That makes the band 0.32 eV wide at half its height in the cold, and 0.49 eV at 300 K. The two states' parabolas cross 0.09 eV up, which is the classical barrier to capture without light. Any error in HSE06's gap passes into these energies. Stiff modes rule the phonons' mean energy, and far softer ones the atoms' motion, so that Huang–Rhys factor can't be trusted. The electron is taken from its band's edge, though by this method it first traps itself in this crystal, by 0.65 eV, which would lower the zero-phonon line by as much. In our tests in GaN, this method's emission peaks were 0.15 to 0.9 eV too low.", "The charge 0 is stable by only 0.06 eV, which is within this method's error, so it may not be stable at all. Only the nearest neighbours are listed, so longer bonds may be left out."], "on_the_method": {"known_error": "Twenty donors' levels were 0.15 eV from measured ones on average, but the seven deeper than 0.1 eV were 0.4 off and the worst 1.4; formation energies were 0.5 eV off for Schottky and Frenkel pairs, nearly all in halides, and a like calculation of neutral oxygen vacancies was 0.8 eV off."}}, "run_times": {"this_property": ["Our DFT code, r²SCAN single point (76 atoms, 6 k-points): 21 s on 16 vCPUs (AMD EPYC).", "Our DFT code, HSE06 single point with band energies (76 atoms, 2 k-points, bands at 1 k-point): 45 min on 32 vCPUs (AMD EPYC).", "Our DFT code, r²SCAN single point with band energies (76 atoms, 12 k-points, bands at 4 k-points): 39 s on 16 vCPUs (AMD EPYC).", "Our DFT code, r²SCAN DFPT Γ-point phonons, permittivity and Born charges with their ground state (76 atoms, 8 k-points, further k-points of its own for the field's response): 32 min on 16 vCPUs (AMD EPYC).", "pydefect, finite-size charge corrections, 14 runs: 2 to 3 s each on 4 vCPUs, summing to 30 s.", "Its runs, timed or not, include those on the perfect crystal, and any on an element, but not those behind its hull of competing phases."]}}